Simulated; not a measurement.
{"series": "Knocking atoms off a rearranged form of bare monoclinic HfO₂(001), then modified (added HCl: 6 in the cell, or 5.7 per nm²), along the normal", "what_changes": "the kicked atoms", "about": "These values are gathered from the members' own records, and the series may have further members that aren't given here. A pair of members is compared in the methods that have both. The methods disagree on it if two put it in opposite orders, each by more than any stated margin, and it's otherwise too close to tell if one is within that margin. Signs are counted likewise. A percentage is null where the mean size is within the margin. Agreement between methods doesn't show that they're right.", "quantities": [{"quantity": "the least kick that takes it off, in eV", "methods_and_checks": ["Molecular dynamics in r²SCAN in VASP, on few k-points, with each threshold found to within 3%. Where surfaces are compared, each has one site, chosen for its few bonds to the host, and beside a foreign atom if any is. It needn't be the easiest site. A group's atoms all get the same velocity, and the threshold for a recoil of just one of them could be quite different. A sample was searched again in other functionals. Three thresholds in r²SCAN were checked against electron-beam damage. A threshold's largest part is the energy to free an atom, which was checked by 24 elements' cohesive energies, without zero-point or spin–orbit terms. In r²SCAN those are a mean of 0.36 eV (6%) off, and the differences between elements 0.51 eV (25%), of which 94% have the right sign. The three thresholds meet the marks that were set beforehand, and those differences miss theirs, of 20%. Neither check has a surface of this sort, so it's unchecked."], "members": [{"member": "HfCl from atom 78, with 6 bonds to Cl and O", "note": "HfCl₂(OH)₂ leaves. Its own record lists doubts.", "r²SCAN": 15.0}, {"member": "HfCl₂ from atom 79, with 6 bonds to Hf and O", "note": "HfCl₂(OH)₂ leaves. Its own record lists doubts.", "r²SCAN": 10.5}]}, {"quantity": "the frozen removal energy, in eV", "methods_and_checks": ["In VASP, on few k-points. The energy to take the kicked atoms far away with every atom frozen, theirs and the slab's, as single points on the r²SCAN structure. The slab and the free atoms are each neutral, and each the lowest that a few starting spins led to. The other methods start from r²SCAN's electronic states, and only rVV10 has long-range dispersion. Nothing relaxes, so it's more than a desorption energy. It can't be measured."], "members": [{"member": "HfCl from atom 78, with 6 bonds to Cl and O", "note": "Its own record lists doubts.", "r²SCAN": 20.43, "r²SCAN+rVV10": 20.93, "PBEsol": 20.04, "RPBE": 17.54, "HSE06": 20.51}, {"member": "HfCl₂ from atom 79, with 6 bonds to Hf and O", "note": "Its own record lists doubts.", "r²SCAN": 17.3, "r²SCAN+rVV10": 17.94, "PBEsol": 16.95, "RPBE": 14.14, "HSE06": 17.42}], "agreement": {"margin": 0.1, "all methods": {"on_each_member's_sign": {"agree": 2, "disagree": 0}, "on_each_pair's_order": {"agree": 1, "disagree": 0}}, "r²SCAN+rVV10 against r²SCAN": {"on_each_member's_sign": {"agree": 2, "disagree": 0}, "on_each_pair's_order": {"agree": 1, "disagree": 0}, "mean_difference": 0.57, "mean_absolute_difference_as_percent_of_the_mean_size": 3.0, "mean_absolute_difference_in_changes_between_members_as_percent_of_their_mean_size": 4.5}, "PBEsol against r²SCAN": {"on_each_member's_sign": {"agree": 2, "disagree": 0}, "on_each_pair's_order": {"agree": 1, "disagree": 0}, "mean_difference": -0.37, "mean_absolute_difference_as_percent_of_the_mean_size": 2.0, "mean_absolute_difference_in_changes_between_members_as_percent_of_their_mean_size": 1.3}, "RPBE against r²SCAN": {"on_each_member's_sign": {"agree": 2, "disagree": 0}, "on_each_pair's_order": {"agree": 1, "disagree": 0}, "mean_difference": -3.03, "mean_absolute_difference_as_percent_of_the_mean_size": 16.0, "mean_absolute_difference_in_changes_between_members_as_percent_of_their_mean_size": 8.6}, "HSE06 against r²SCAN": {"on_each_member's_sign": {"agree": 2, "disagree": 0}, "on_each_pair's_order": {"agree": 1, "disagree": 0}, "mean_difference": 0.1, "mean_absolute_difference_as_percent_of_the_mean_size": 0.5, "mean_absolute_difference_in_changes_between_members_as_percent_of_their_mean_size": 1.3}}}]}